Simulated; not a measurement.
{"formula": "BaSr2Cu2", "space_group": "P4/mbm", "property": "Bader charges", "method": {"name": "r²SCAN, with Bader's analysis of the density", "program": "our DFT code", "known_error": "In our tests on over 100 crystals, our DFT code's and VASP's mean charges of an element differed by 0.01 e in the median, and by about 0.3 e at most, in perchlorates, where our DFT code's match a calculation with all the electrons."}, "notes": ["A Bader charge is not an oxidation state: in a salt it's usually smaller, and in an alloy it also counts how the atoms share the space.", "Our own script averages the atoms' charges, and gives any maximum of the density on a bond between two like atoms of a non-metal or metalloid to those atoms.", "Electrons between the atoms, as in an electride, count as an atom's unless the density has a maximum there."], "structure": {"cell": {"a": 8.318, "c": 4.783}, "sites": [["Ba", "2a", 0, 0, 0], ["Sr", "4h", 0.1638, 0.6638, 0.5], ["Cu", "4g", 0.3974, 0.8974, 0]], "relaxed_in": "r²SCAN", "starting_structure": "a calculated one from the Alexandria database"}, "values": {"mean_charges_e": {"Ba": 0.44, "Sr": 1.14, "Cu": -1.36}, "mean_basin_volumes_Å3": {"Ba": 41.5, "Sr": 25.4, "Cu": 36.5}}, "ground_state": {"method": "r²SCAN", "program": "our DFT code", "energy_above_hull_meV_per_atom": 102, "magnetic_order": "none"}, "run_times": {"this_property": ["Our DFT code, r²SCAN single point with Bader charges (10 atoms, 252 k-points): 41 s on 4 vCPUs (Intel Xeon)."]}}